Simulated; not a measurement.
{"formula": "Sr8Ca2La", "space_group": "C2/m", "property": "Bader charges", "method": {"name": "r²SCAN, with Bader's analysis of the density", "program": "our DFT code", "known_error": "In our tests on over 100 crystals, our DFT code's and VASP's mean charges of an element differed by 0.01 e in the median, and by about 0.3 e at most, in perchlorates, where our DFT code's match a calculation with all the electrons."}, "notes": ["Sites are numbered by element in the order of the structure's list, and are given only where an element's atoms differ by 0.05 e or more.", "A Bader charge is not an oxidation state: in a salt it's usually smaller, and in an alloy it also counts how the atoms share the space.", "Our own script averages the atoms' charges, and gives any maximum of the density on a bond between two like atoms of a non-metal or metalloid to those atoms.", "Electrons between the atoms, as in an electride, count as an atom's unless the density has a maximum there.", "The remaining notes are on the crystal's structure and ground state.", "r²SCAN can give a metal moments that are too large, or that the real one lacks, and can choose the wrong order."], "caution": "The crystal's structure or ground state is in some doubt; see the notes after the results.", "structure": {"cell": {"a": 21.525, "b": 5.885, "c": 9.449, "beta": 105.33}, "sites": [["Sr", "4i", 0.0932, 0, 0.4488], ["Sr", "4i", 0.1793, 0, 0.9095], ["Sr", "4i", 0.3642, 0, 0.8161], ["Sr", "4i", 0.4547, 0, 0.2639], ["Ca", "4i", 0.2719, 0, 0.3677], ["La", "2a", 0, 0, 0]], "relaxed_in": "r²SCAN", "starting_structure": "a calculated one from the Alexandria database"}, "values": {"mean_charges_e": {"Sr": 0.54, "Ca": -0.96, "La": -2.37}, "charges_of_unlike_sites_e": {"Sr1": 0.52, "Sr2": 0.44, "Sr3": 0.64, "Sr4": 0.53}, "mean_basin_volumes_Å3": {"Sr": 41.9, "Ca": 70.6, "La": 100.8}}, "ground_state": {"method": "r²SCAN", "program": "our DFT code", "energy_above_hull_meV_per_atom": 55, "magnetic_order": "antiferromagnetic"}, "notes_on_the_results": {"notes": ["The remaining notes are on the crystal's structure and ground state.", "In its magnetic order, a distortion strains the crystal by up to 0.4% and shifts atoms by up to 0.01 Å, which is averaged out in the structure that is given."]}, "run_times": {"this_property": ["Our DFT code, r²SCAN single point with Bader charges (22 atoms, 100 k-points, spin-polarised): 56 min on 32 vCPUs (Intel Xeon)."]}}